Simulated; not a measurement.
{"formula": "Sc2Fe17C2", "space_group": "C2/m", "property": "relaxed structure and formation energy", "method": {"name": "r²SCAN", "program": "dft", "known_error": "On magnetic metals in our tests, it missed measured formation enthalpies by 0.08 eV per atom and volumes by 2% on average. Its competing phases and elements may have used any of our builds. Put on one zero, their energies agreed within 0.13 meV per atom in nine of ten, but about one magnetic run in fifty ended in another state."}, "notes": ["The hull is built from a list of measured and predicted phases of these elements, in the same method. Most of those were relaxed by a learned potential and then loosely by DFT, which in a few left the potential's cell as it was.", "In our tests the cohesive energies of 22 transition metals missed by 0.4 eV per atom on average, and a compound carries its elements' errors in proportion.", "The states at the Fermi level are averaged over about 0.1 eV.", "A label such as Fe1 counts that element's sites, in the structure's order.", "The formation energy is relative to hcp Sc (ferromagnetic in r²SCAN, unlike the real metal; the moments lower that metal by about 40 meV per Sc atom), ferromagnetic bcc Fe and graphite.", "Our list of phases has no other structure of this formula, so none was compared.", "r²SCAN puts the magnetic metals Cr, Fe and Co too low in energy beside many of their compounds, so one that has been made can seem unstable, most of all where that element is among its competing phases. In our tests, the formation energies of CoSb, Co₂P, Zr₂Co, HfCo₂, FeGe, FeSi and Cr₃Si lay about 0.1 to 0.2 eV per atom above measured ones, but those of Pt's alloys with Cr or Fe (CrPt₃, FePt, FePt₃ and Fe₃Pt) lay about as far below.", "r²SCAN can give a metal moments that are too large, or that the real one lacks, and can choose the wrong order."], "structure": {"cell": {"a": 9.651, "b": 8.445, "c": 6.478, "beta": 98.93}, "sites": [["Sc", "4i", 0.3344, 0, 0.1603], ["Fe", "2a", 0, 0, 0], ["Fe", "4f", 0.25, 0.25, 0.5], ["Fe", "4h", 0, 0.3004, 0.5], ["Fe", "4i", 0.0975, 0, 0.4033], ["Fe", "4i", 0.3471, 0, 0.6486], ["Fe", "8j", 0.0967, 0.249, 0.1558], ["Fe", "8j", 0.1401, 0.1444, 0.7799], ["C", "4e", 0.25, 0.25, 0]], "relaxed_in": "r²SCAN", "before_relaxation": {"source": "a guess, made by putting other elements into a known structure and scaling its cell", "space_group": "C2/m", "cell": {"a": 9.521, "b": 8.458, "c": 6.393, "beta": 98.48}, "sites": [["Sc", "4i", 0.3452, 0, 0.1622], ["Fe", "2a", 0, 0, 0], ["Fe", "4f", 0.25, 0.25, 0.5], ["Fe", "4h", 0, 0.2887, 0.5], ["Fe", "4i", 0.096, 0, 0.404], ["Fe", "4i", 0.3437, 0, 0.6483], ["Fe", "8j", 0.0975, 0.2462, 0.1579], ["Fe", "8j", 0.1429, 0.1424, 0.7852], ["C", "4e", 0.25, 0.25, 0]]}}, "values": {"formation_energy_eV_per_atom": -0.026, "energy_above_hull_meV_per_atom": 90, "cohesive_energy_eV_per_atom": 4.91, "band_gap_eV": 0.0, "states_at_fermi_level_per_eV_per_atom": 0.41, "unenhanced_sommerfeld_coefficient_mJ_per_K2_per_mol_of_atoms": 0.97, "density_g_per_cm3": 6.77, "volume_Å3_per_atom": 12.42, "magnetic_order": "ferromagnetic", "kind_of_order_is_decided_in_this_method": true, "net_moment_μB_per_formula_unit": 42.03, "dimensions_of_bonding": 3, "is_polar": false, "nearest_neighbours_Å": {"Fe–C": 1.87, "Fe–Fe": 2.41, "Sc–C": 2.44}, "neighbours": {"Sc": "2 C at 2.44 Å (120° apart) and 19 Fe at 2.97 to 3.34 Å", "Fe1 and Fe2": "10 Fe at 2.41 to 2.64 Å and 2 Sc at 3.23 to 3.24 Å", "Fe3": "10 Fe at 2.45 to 2.81 Å and 2 Sc at 3.02 Å", "Fe4": "13 Fe at 2.42 to 2.81 Å and 1 Sc at 2.97 Å", "Fe5": "9 Fe at 2.45 to 2.67 Å and 2 Sc at 3.13 and 3.15 Å", "Fe6": "1 C at 1.92 Å, 9 Fe at 2.45 to 2.68 Å and 3 Sc (1 at 3.09, 1 at 3.11 and 1 at 3.30 Å)", "Fe7": "1 C at 1.87 Å, 10 Fe at 2.41 to 2.70 Å and 2 Sc at 3.03 and 3.11 Å", "C": "4 Fe (2 at 1.87 and 2 at 1.92 Å) and 2 Sc at 2.44 Å [CFe₄Sc₂ octahedron]"}, "lowest_mixture_of_other_formulas": [{"formula": "Fe", "share_of_atoms": 0.796}, {"formula": "Sc3FeC4", "space_group": "Immm", "share_of_atoms": 0.109, "formation_energy_eV_per_atom": -0.499, "structure_is_from": "the Materials Project"}, {"formula": "Sc4C3", "space_group": "I-43d", "share_of_atoms": 0.095, "formation_energy_eV_per_atom": -0.641, "structure_is_from": "the Materials Project"}], "energy_above_that_mixture_meV_per_atom": 90}, "notes_on_the_results": {"notes": ["DFT reaches this structure both by itself and after a learned potential has taken the relaxation's first steps. No distortion of lower symmetry was looked for, except any that an order of spins or orbitals brings, so the crystal may be unstable against one."]}, "run_times": {"relaxation_and_ground_state": ["The learned potential PET-OMat, first guess at the structure, which DFT may not use (21 atoms): 7 s on 4 vCPUs (Intel Xeon).", "r²SCAN single point (21 atoms, 45 k-points, spin-polarised): 43 s on 4 vCPUs (Intel Xeon).", "r²SCAN single point, 47 runs: from 10 s (21 atoms, 180 k-points, light settings) to 6.3 min (42 atoms, 192 k-points, spin-polarised) on 16 vCPUs, summing to 40 min.", "r²SCAN relaxation, 4 runs (spin-polarised): from 32 s (21 atoms, 180 k-points, 6 steps) to 4.8 min (42 atoms, 96 k-points, 6 steps) on 16 vCPUs, summing to 8.1 min.", "r²SCAN single point (21 atoms, 45 k-points, spin-polarised): 2.1 min on 4 vCPUs (Intel Xeon).", "r²SCAN single point (21 atoms, 180 k-points, spin-polarised, light settings): 4.2 min on 32 vCPUs (Intel Xeon).", "r²SCAN single point with band energies, 2 runs (21 atoms, 336 k-points, bands at 121 k-points, spin-polarised): 43 s to 1.8 min each on 16 vCPUs.", "Together these used 16 vCPU-hours."]}}